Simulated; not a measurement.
{"formula": "Hf2IrB2", "space_group": "P4/mbm", "property": "Mössbauer parameters", "of": {"nucleus": "193Ir"}, "method": {"name": "r²SCAN", "program": "dft", "known_error": "These runs use's own PAW data, which differ from the ground state's."}, "notes": ["Spin–orbit coupling is left out, which can move the gradients at and beside Hf and Ir. In our tests it moved some heavy elements' by next to nothing, and Bi's in Bi₂Se₃ by over half."], "structure": {"cell": {"a": 5.974, "c": 3.597}, "sites": [["Hf", "4g", 0.1777, 0.6777, 0], ["Ir", "2b", 0, 0, 0.5], ["B", "4h", 0.3885, 0.8885, 0.5]], "relaxed_in": "r²SCAN", "starting_structure": "a calculated one from the Alexandria database"}, "values": {"sites": {"Ir": {"isomer_shift_mm_per_s": 0.92, "quadrupole_splitting_mm_per_s": 1.35, "Vzz_1e21_V_per_m2": 8.76, "asymmetry": 0, "Vzz_axis": "along c"}}}, "ground_state": {"method": "r²SCAN", "program": "dft", "energy_above_hull_meV_per_atom": 74, "magnetic_order": "none"}, "notes_on_the_results": {"notes": ["The parameters are for atoms at rest. Velocities are for the γ ray of 73 keV. The splitting has the sign of eQVzz, for the ground level's tabulated quadrupole moment Q of +751 mb (Stone, IAEA, INDC(NDS)-0833, 2021).", "By Löwdin's projections in the DFT code, Ir's d orbitals hold 7.77 electrons, and dxy + dx²−y² − (dxz + dyz)/2 − dz² is −0.29, with z along the axis of Vzz. These counts move charge from anions to cations, so they compare only between sites with like neighbours, and to about 0.03 electron. A positive imbalance makes Vzz more positive, but uneven p orbitals, which aren't counted, often outweigh it.", "The isomer shift is against Ir metal, from the density at the nucleus by a straight line that is fitted to the measured shifts of 7 sites. So few sites make the known error itself unsure, and five of them are complex ions, which we calculated in salts of our own choice."]}, "run_times": {"this_property": ["r²SCAN single point with electric field gradients (10 atoms, 2,940 k-points): 44 s on 4 vCPUs (Intel Xeon).", "r²SCAN single point with electric field gradients on a coarser k-mesh as a check (10 atoms, 1,408 k-points): 36 s on 4 vCPUs (Intel Xeon).", "r²SCAN single point (10 atoms, 648 k-points): 19 s on 4 vCPUs (AMD EPYC).", "Together these used 6.6 vCPU-minutes."]}}